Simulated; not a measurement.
{"formula": "MgSiF6", "space_group": "P-31c", "property": "Bader charges", "method": {"name": "r²SCAN, with Bader's analysis of the density", "program": "our DFT code", "known_error": "In our tests on over 100 crystals, our DFT code's and VASP's mean charges of an element differed by 0.01 e in the median, and by about 0.3 e at most, in perchlorates, where our DFT code's match a calculation with all the electrons."}, "notes": ["A Bader charge is not an oxidation state: in a salt it's usually smaller, and in an alloy it also counts how the atoms share the space.", "Our own script averages the atoms' charges, and gives any maximum of the density on a bond between two like atoms of a non-metal or metalloid to those atoms.", "The remaining notes are on the crystal's structure and ground state.", "The gap of a halide in r²SCAN is typically 25 to 35% too narrow, by our tests."], "caution": "The crystal's structure or ground state is in some doubt; see the notes after the results.", "values": {"mean_charges_e": {"Mg": 1.82, "Si": 3.43, "F": -0.87}, "mean_basin_volumes_Å3": {"Mg": 4.6, "Si": 2.3, "F": 13.0}}, "structure": {"cell": {"a": 4.737, "c": 8.745}, "sites": [["Mg", "2c", "1/3", "2/3", 0.25], ["Si", "2b", 0, 0, 0], ["F", "12i", 0.0309, 0.3057, 0.112]], "relaxed_in": "r²SCAN", "starting_structure": "a calculated one from the Alexandria database"}, "ground_state": {"method": "r²SCAN", "program": "our DFT code", "energy_above_hull_meV_per_atom": 21, "magnetic_order": "none"}, "notes_on_the_results": {"notes": ["The remaining notes are on the crystal's structure and ground state.", "The crystal lies 21 meV per atom above another structure of this formula, one built by analogy with a form of MgSnF₆, in space group R-3."]}, "run_times": {"this_property": ["Our DFT code, r²SCAN single point with Bader charges (16 atoms, 320 k-points): 13 s on 4 vCPUs (AMD EPYC)."]}}